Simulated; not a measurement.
{"material": "amorphous In₂O₃ on InP", "family": "amorphous insulators on silicon, germanium and other cubic channels", "design": {"channel": "InP", "host": "In", "guest": null, "share": 0.1, "nitrogen": 0}, "what": "one periodic stack of amorphous In₂O₃ and InP(001), with two interfaces", "formula": "In112O108P40", "method": "A stack is periodic, with two abrupt interfaces on InP(001), and has no native oxide, interlayer, hydrogen or fixed charge. Both of the channel's faces end in In. The insulator has just enough extra anions to take the electrons of the faces' cut bonds. The insulator was melted and quenched between the faces by the learned potential PET-MAD, with every mass set to 25 u, under restraints that keep the channel whole, its back bonds free of anions, the anions apart and the film unpolarised. Then r²SCAN relaxed it for up to about eight steps at one k-point, with the channel's inner planes held, and lined up the two sides by the potentials at their atoms. The insulator's edges are medians over 6 cells of the glass alone, which PET-MAD quenched and r²SCAN relaxed. They are from PBE0 with 1/ε∞ of exact exchange, in one snapshot of PET-MAD's zero-point and 300 K vibrations. The channel's edges are HSE06's at r²SCAN's lattice, with the valence edge raised as spin–orbit coupling raises r²SCAN's. The code is our DFT code, but for the channel's lattice and spin–orbit shift and the glass's ε∞, which are VASP's.", "check_against_measurements": {"summary": "This method failed its check, against internal photoemission from one group on 12 channels and photoemission from seven groups on silicon. Between channels, a change in the insulator's conduction edge over the channel's valence edge was 0.68 eV off (root mean square), where 0.5 was allowed and predicting no change gives 0.70. A change of insulator was 0.69 eV off for electrons, against 0.64, and 0.87 for holes, against 0.92. Without silica, both were about twice as far off as predicting no change. Against internal photoemission, the conduction edges of insulators other than silica lay 0.5 eV too low on silicon, on average, and 0.5 eV too high on germanium. Barriers for holes were 0.7 eV too high on average, and Al₂O₃'s and HfO₂'s on silicon 0.9 to 2.3 eV too high. Nine of the alloy channels weren't compared, SiGe among them. The channel's gap, which the barrier for electrons subtracts, is unchecked, as are the density, the permittivity and the bonds.", "properties": {}}, "caveats": ["The potential feels no long-range field, and it sets where the ions near the interface end up, and so the interface's dipole. Melting eight pairs again in r²SCAN moved their mean barriers by up to 0.7 eV, and the standard errors leave that out.", "A stack has a gap if r²SCAN gives it over 0.3 eV at its one k-point. The others are averaged in, and the mean is unsound if they are the majority.", "By our own rule, a cell is partly crystallised if its cations' strongest Bragg peak is over half a perfect crystal's. Glassy ones have 0.15 to 0.4 of it, and some lie between.", "The hybrid's gaps of these glasses can miss those of real films by about 2 eV either way. Silica's is 9.9 eV against a measured 8.9 (Afanas'ev and Stesmans, 2000)."], "this_stack": {"electron_barrier_ev": -1.121, "hole_barrier_ev": 2.145, "r2scan_gap_at_one_k_point_ev": 0.461}, "mean_of_all_stacks": {"electron_barrier_ev": null, "hole_barrier_ev": null, "percent_with_a_gap": 40.0}, "partly_crystallised": false, "strongest_bragg_peak_of_the_cations": 0.211, "mean_atom_of_the_channel_faces": {"bonds_to_insulator_anions": 2.5, "bonds_to_insulator_cations": 0.062, "bonds_along_the_face": 0.0, "share_with_under_four_bonds": 0.0}, "largest_force_left_ev_angstrom": 0.032, "quench_ps": 13.8, "structure_from_learned_potential": {"lattice_angstrom": [[11.81, 0.0, 0.0], [0.0, 11.81, 0.0], [0.0, 0.0, 33.727]], "sites_fractional": [["In", 0.9856, 0.0084, 0.4386], ["In", 0.3092, 0.294, 0.4302], ["In", 0.9762, 0.4807, 0.4367], ["In", 0.2608, 0.7454, 0.4614], ["In", 0.526, 0.0143, 0.435], ["In", 0.7593, 0.2322, 0.4398], ["In", 0.5276, 0.5188, 0.4308], ["In", 0.794, 0.7465, 0.452], ["P", 0.1354, 0.3825, 0.3951], ["P", 0.3871, 0.1279, 0.3918], ["P", 0.1355, 0.8747, 0.403], ["P", 0.3754, 0.6435, 0.4001], ["P", 0.6361, 0.3701, 0.3928], ["P", 0.88, 0.1258, 0.3878], ["P", 0.6394, 0.8662, 0.3971], ["P", 0.8799, 0.6313, 0.392], ["In", 0.0095, 0.2564, 0.3498], ["In", 0.2481, 0.9979, 0.3528], ["In", 0.0102, 0.7589, 0.3526], ["In", 0.2565, 0.5128, 0.3519], ["In", 0.5076, 0.2566, 0.3483], ["In", 0.7474, 0.9958, 0.35], ["In", 0.5048, 0.758, 0.3522], ["In", 0.7539, 0.5034, 0.3502], ["P", 0.125, 0.125, 0.3064], ["P", 0.375, 0.375, 0.3064], ["P", 0.125, 0.625, 0.3064], ["P", 0.375, 0.875, 0.3064], ["P", 0.625, 0.125, 0.3064], ["P", 0.875, 0.375, 0.3064], ["P", 0.625, 0.625, 0.3064], ["P", 0.875, 0.875, 0.3064], ["In", 0.0, 0.0, 0.2626], ["In", 0.25, 0.25, 0.2626], ["In", 0.0, 0.5, 0.2626], ["In", 0.25, 0.75, 0.2626], ["In", 0.5, 0.0, 0.2626], ["In", 0.75, 0.25, 0.2626], ["In", 0.5, 0.5, 0.2626], ["In", 0.75, 0.75, 0.2626], ["P", 0.125, 0.375, 0.2188], ["P", 0.375, 0.125, 0.2188], ["P", 0.125, 0.875, 0.2188], ["P", 0.375, 0.625, 0.2188], ["P", 0.625, 0.375, 0.2188], ["P", 0.875, 0.125, 0.2188], ["P", 0.625, 0.875, 0.2188], ["P", 0.875, 0.625, 0.2188], ["In", 0.0, 0.25, 0.1751], ["In", 0.25, 0.0, 0.1751], ["In", 0.0, 0.75, 0.1751], ["In", 0.25, 0.5, 0.1751], ["In", 0.5, 0.25, 0.1751], ["In", 0.75, 0.0, 0.1751], ["In", 0.5, 0.75, 0.1751], ["In", 0.75, 0.5, 0.1751], ["P", 0.125, 0.125, 0.1313], ["P", 0.375, 0.375, 0.1313], ["P", 0.125, 0.625, 0.1313], ["P", 0.375, 0.875, 0.1313], ["P", 0.625, 0.125, 0.1313], ["P", 0.875, 0.375, 0.1313], ["P", 0.625, 0.625, 0.1313], ["P", 0.875, 0.875, 0.1313], ["In", 0.9996, 0.0035, 0.0871], ["In", 0.2548, 0.2495, 0.0853], ["In", 0.9988, 0.4949, 0.086], ["In", 0.2507, 0.7499, 0.088], ["In", 0.4994, 0.0026, 0.0879], ["In", 0.7548, 0.248, 0.0853], ["In", 0.4946, 0.5002, 0.0831], ["In", 0.749, 0.7484, 0.0881], ["P", 0.1202, 0.3662, 0.041], ["P", 0.3884, 0.1288, 0.0418], ["P", 0.1321, 0.8807, 0.0457], ["P", 0.3621, 0.6312, 0.0393], ["P", 0.6221, 0.3623, 0.0403], ["P", 0.889, 0.1314, 0.0405], ["P", 0.6265, 0.8768, 0.0461], ["P", 0.8673, 0.6204, 0.0432], ["In", 0.0331, 0.2236, 0.9871], ["In", 0.26, 0.0023, 0.0003], ["In", 0.9981, 0.7584, 0.0071], ["In", 0.2044, 0.5217, 0.9986], ["In", 0.536, 0.2174, 0.9882], ["In", 0.768, 0.9869, 0.0036], ["In", 0.4961, 0.7699, 0.9986], ["In", 0.722, 0.5126, 0.9995], ["O", 0.1407, 0.4645, 0.7132], ["O", 0.6091, 0.1009, 0.7226], ["O", 0.6426, 0.5982, 0.4726], ["O", 0.1278, 0.1985, 0.7152], ["In", 0.6178, 0.9544, 0.8321], ["O", 0.9872, 0.8049, 0.6379], ["O", 0.9117, 0.055, 0.7165], ["O", 0.4293, 0.5134, 0.7547], ["In", 0.957, 0.3245, 0.7987], ["In", 0.256, 0.0534, 0.493], ["In", 0.2302, 0.1721, 0.5932], ["O", 0.1705, 0.1206, 0.9674], ["In", 0.9381, 0.867, 0.9192], ["O", 0.483, 0.9046, 0.5685], ["In", 0.3318, 0.961, 0.8305], ["O", 0.542, 0.2983, 0.6702], ["O", 0.7813, 0.6231, 0.635], ["In", 0.1382, 0.9213, 0.6445], ["O", 0.6564, 0.3513, 0.5116], ["In", 0.5528, 0.1199, 0.6607], ["In", 0.7105, 0.3503, 0.6598], ["O", 0.1133, 0.8864, 0.9344], ["In", 0.588, 0.8472, 0.6146], ["In", 0.1674, 0.4469, 0.6518], ["O", 0.5216, 0.6952, 0.635], ["In", 0.9691, 0.162, 0.5263], ["In", 0.4906, 0.0711, 0.5446], ["O", 0.6323, 0.4043, 0.6048], ["O", 0.5241, 0.3626, 0.9429], ["In", 0.7693, 0.4843, 0.4993], ["O", 0.3577, 0.2928, 0.7159], ["In", 0.8064, 0.0621, 0.5973], ["In", 0.4515, 0.1623, 0.7622], ["O", 0.475, 0.8007, 0.7274], ["In", 0.7399, 0.5576, 0.8082], ["In", 0.68, 0.2643, 0.5655], ["In", 0.0153, 0.583, 0.5245], ["In", 0.4596, 0.5364, 0.9474], ["O", 0.9787, 0.7375, 0.5558], ["In", 0.8429, 0.7481, 0.5971], ["O", 0.3262, 0.5323, 0.8352], ["O", 0.6156, 0.7912, 0.8568], ["In", 0.4505, 0.4123, 0.8094], ["O", 0.7764, 0.92, 0.9068], ["In", 0.4771, 0.6782, 0.8607], ["In", 0.884, 0.9161, 0.6739], ["O", 0.3049, 0.0606, 0.554], ["O", 0.7463, 0.086, 0.8439], ["In", 0.0747, 0.0335, 0.7489], ["O", 0.0045, 0.964, 0.8674], ["O", 0.5738, 0.8294, 0.9469], ["O", 0.5576, 0.0502, 0.8832], ["O", 0.5282, 0.3299, 0.8611], ["O", 0.4915, 0.251, 0.5617], ["O", 0.7881, 0.4758, 0.9433], ["O", 0.3269, 0.2668, 0.7951], ["O", 0.5617, 0.5651, 0.8174], ["In", 0.0356, 0.8917, 0.5277], ["O", 0.1233, 0.92, 0.7066], ["In", 0.6224, 0.5794, 0.6046], ["In", 0.4162, 0.2576, 0.9026], ["In", 0.9898, 0.1933, 0.6727], ["O", 0.7513, 0.4176, 0.847], ["In", 0.077, 0.8515, 0.8223], ["In", 0.767, 0.6369, 0.6975], ["O", 0.8598, 0.2399, 0.5691], ["O", 0.0049, 0.3731, 0.9493], ["O", 0.0452, 0.4277, 0.4931], ["In", 0.0954, 0.6386, 0.7224], ["O", 0.0793, 0.6295, 0.9716], ["O", 0.3628, 0.0461, 0.7227], ["In", 0.2844, 0.1561, 0.6834], ["O", 0.2092, 0.9281, 0.7868], ["O", 0.9383, 0.054, 0.6377], ["In", 0.9111, 0.2874, 0.9079], ["In", 0.329, 0.5972, 0.5395], ["O", 0.6975, 0.9167, 0.7774], ["O", 0.8909, 0.8759, 0.9805], ["O", 0.8923, 0.6116, 0.48], ["In", 0.3501, 0.6747, 0.6497], ["O", 0.4294, 0.0204, 0.4873], ["O", 0.6531, 0.4961, 0.6899], ["O", 0.3531, 0.6475, 0.908], ["O", 0.7399, 0.2555, 0.9007], ["O", 0.8703, 0.6999, 0.9168], ["O", 0.257, 0.7007, 0.7375], ["O", 0.2889, 0.6979, 0.5875], ["O", 0.5688, 0.2879, 0.7812], ["In", 0.303, 0.8712, 0.7236], ["In", 0.2597, 0.6682, 0.8011], ["O", 0.3888, 0.4943, 0.6529], ["In", 0.1143, 0.0588, 0.9115], ["In", 0.9173, 0.0757, 0.8274], ["O", 0.8703, 0.1325, 0.4778], ["O", 0.0171, 0.3471, 0.6411], ["In", 0.2117, 0.3398, 0.7489], ["O", 0.1664, 0.6256, 0.6565], ["In", 0.6801, 0.2559, 0.8302], ["In", 0.8303, 0.7943, 0.7688], ["O", 0.5118, 0.558, 0.5477], ["O", 0.6915, 0.1795, 0.6246], ["O", 0.2656, 0.3245, 0.8819], ["In", 0.576, 0.7164, 0.5172], ["In", 0.6064, 0.914, 0.723], ["O", 0.0568, 0.1483, 0.7942], ["In", 0.6972, 0.7537, 0.9103], ["O", 0.9255, 0.6846, 0.7231], ["O", 0.8218, 0.2166, 0.7881], ["In", 0.7723, 0.1536, 0.7345], ["O", 0.2325, 0.0863, 0.8653], ["O", 0.0791, 0.0515, 0.4927], ["O", 0.5855, 0.5888, 0.9032], ["O", 0.9075, 0.8826, 0.4739], ["O", 0.3998, 0.7389, 0.5072], ["In", 0.9555, 0.5479, 0.9347], ["O", 0.2959, 0.8409, 0.6593], ["O", 0.7644, 0.8969, 0.6183], ["O", 0.3234, 0.4225, 0.5445], ["O", 0.1856, 0.6276, 0.501], ["O", 0.9526, 0.9253, 0.7867], ["In", 0.993, 0.5851, 0.8282], ["O", 0.3971, 0.1535, 0.632], ["O", 0.9015, 0.0009, 0.5473], ["O", 0.1475, 0.8807, 0.5824], ["O", 0.1229, 0.3807, 0.8009], ["O", 0.9602, 0.1332, 0.9347], ["O", 0.1607, 0.0976, 0.6423], ["O", 0.4731, 0.0257, 0.8026], ["In", 0.7146, 0.0826, 0.9098], ["In", 0.7607, 0.9969, 0.5], ["In", 0.4789, 0.4347, 0.7043], ["O", 0.8323, 0.2715, 0.6933], ["O", 0.6751, 0.7244, 0.5702], ["O", 0.7611, 0.8284, 0.7047], ["O", 0.097, 0.2521, 0.5569], ["In", 0.1853, 0.359, 0.5166], ["In", 0.5141, 0.6701, 0.7664], ["O", 0.5748, 0.6064, 0.9869], ["In", 0.2361, 0.4994, 0.8892], ["O", 0.1798, 0.7503, 0.8566], ["O", 0.2547, 0.2285, 0.4837], ["In", 0.1838, 0.2361, 0.8352], ["O", 0.3531, 0.8793, 0.9679], ["O", 0.426, 0.1365, 0.9461], ["O", 0.259, 0.3252, 0.6215], ["O", 0.8635, 0.4956, 0.5523], ["O", 0.8998, 0.4852, 0.7887], ["O", 0.9841, 0.2424, 0.8552], ["In", 0.4711, 0.9662, 0.9277], ["O", 0.6953, 0.6584, 0.7564], ["O", 0.6543, 0.1023, 0.4619], ["In", 0.2512, 0.7944, 0.9137], ["O", 0.5644, 0.9498, 0.6627], ["O", 0.2946, 0.4677, 0.9494], ["In", 0.3138, 0.8612, 0.558], ["O", 0.8526, 0.6958, 0.8224], ["O", 0.0858, 0.6809, 0.7887], ["O", 0.0578, 0.5266, 0.8816], ["O", 0.6823, 0.8375, 0.4906], ["In", 0.486, 0.3907, 0.5197], ["In", 0.4368, 0.3369, 0.6187], ["In", 0.1069, 0.6971, 0.603], ["O", 0.0895, 0.5241, 0.5806], ["O", 0.4088, 0.7586, 0.8096], ["In", 0.6591, 0.4223, 0.9011], ["O", 0.2114, 0.8747, 0.5035], ["O", 0.6607, 0.0932, 0.9699], ["O", 0.6712, 0.0792, 0.5492], ["In", 0.9657, 0.3845, 0.5846], ["O", 0.8372, 0.3847, 0.4539], ["O", 0.3755, 0.8842, 0.883], ["O", 0.4178, 0.4068, 0.4622]]}, "structure_after_r2scan": {"lattice_angstrom": [[11.81, 0.0, 0.0], [0.0, 11.81, 0.0], [0.0, 0.0, 33.727]], "sites_fractional": [["In", 0.9804, 0.004, 0.4384], ["In", 0.3022, 0.2908, 0.4303], ["In", 0.968, 0.4766, 0.4374], ["In", 0.2498, 0.7418, 0.4615], ["In", 0.5169, 0.0111, 0.4345], ["In", 0.7501, 0.2292, 0.4406], ["In", 0.52, 0.515, 0.4305], ["In", 0.7869, 0.7439, 0.4522], ["P", 0.1307, 0.3817, 0.396], ["P", 0.3818, 0.1269, 0.3917], ["P", 0.1328, 0.8728, 0.4038], ["P", 0.3702, 0.6422, 0.4006], ["P", 0.6319, 0.3686, 0.3934], ["P", 0.8754, 0.1253, 0.3891], ["P", 0.6356, 0.8642, 0.3982], ["P", 0.8767, 0.6298, 0.393], ["In", 0.0068, 0.2539, 0.35], ["In", 0.2455, 0.9953, 0.3523], ["In", 0.0074, 0.7561, 0.3524], ["In", 0.2542, 0.5099, 0.3519], ["In", 0.5052, 0.2545, 0.3482], ["In", 0.745, 0.9936, 0.3503], ["In", 0.5027, 0.7553, 0.3522], ["In", 0.7516, 0.5015, 0.3503], ["P", 0.125, 0.125, 0.3064], ["P", 0.375, 0.375, 0.3064], ["P", 0.125, 0.625, 0.3064], ["P", 0.375, 0.875, 0.3064], ["P", 0.625, 0.125, 0.3064], ["P", 0.875, 0.375, 0.3064], ["P", 0.625, 0.625, 0.3064], ["P", 0.875, 0.875, 0.3064], ["In", 0.0, 0.0, 0.2626], ["In", 0.25, 0.25, 0.2626], ["In", 0.0, 0.5, 0.2626], ["In", 0.25, 0.75, 0.2626], ["In", 0.5, 0.0, 0.2626], ["In", 0.75, 0.25, 0.2626], ["In", 0.5, 0.5, 0.2626], ["In", 0.75, 0.75, 0.2626], ["P", 0.125, 0.375, 0.2188], ["P", 0.375, 0.125, 0.2188], ["P", 0.125, 0.875, 0.2188], ["P", 0.375, 0.625, 0.2188], ["P", 0.625, 0.375, 0.2188], ["P", 0.875, 0.125, 0.2188], ["P", 0.625, 0.875, 0.2188], ["P", 0.875, 0.625, 0.2188], ["In", 0.0, 0.25, 0.1751], ["In", 0.25, 0.0, 0.1751], ["In", 0.0, 0.75, 0.1751], ["In", 0.25, 0.5, 0.1751], ["In", 0.5, 0.25, 0.1751], ["In", 0.75, 0.0, 0.1751], ["In", 0.5, 0.75, 0.1751], ["In", 0.75, 0.5, 0.1751], ["P", 0.125, 0.125, 0.1313], ["P", 0.375, 0.375, 0.1313], ["P", 0.125, 0.625, 0.1313], ["P", 0.375, 0.875, 0.1313], ["P", 0.625, 0.125, 0.1313], ["P", 0.875, 0.375, 0.1313], ["P", 0.625, 0.625, 0.1313], ["P", 0.875, 0.875, 0.1313], ["In", 0.9974, 0.0042, 0.0875], ["In", 0.2519, 0.2513, 0.0859], ["In", 0.9969, 0.4961, 0.0862], ["In", 0.2487, 0.7513, 0.088], ["In", 0.4978, 0.0032, 0.0881], ["In", 0.752, 0.2499, 0.086], ["In", 0.4941, 0.4993, 0.0835], ["In", 0.7488, 0.7481, 0.0878], ["P", 0.1131, 0.3625, 0.0412], ["P", 0.3824, 0.1282, 0.0422], ["P", 0.1269, 0.8797, 0.0457], ["P", 0.3562, 0.6261, 0.0389], ["P", 0.6171, 0.3594, 0.0403], ["P", 0.8829, 0.1306, 0.0411], ["P", 0.6211, 0.874, 0.046], ["P", 0.8644, 0.6178, 0.0418], ["In", 0.0214, 0.2209, 0.988], ["In", 0.2518, 0.0038, 0.001], ["In", 0.9948, 0.7582, 0.006], ["In", 0.1945, 0.5186, 0.9995], ["In", 0.5261, 0.2129, 0.9892], ["In", 0.7616, 0.9869, 0.0046], ["In", 0.4886, 0.7653, 1.0], ["In", 0.7163, 0.5082, 0.9991], ["O", 0.1262, 0.4598, 0.7135], ["O", 0.5902, 0.0922, 0.7233], ["O", 0.6318, 0.5936, 0.4734], ["O", 0.1089, 0.1915, 0.7165], ["In", 0.5936, 0.9452, 0.8327], ["O", 0.9723, 0.7969, 0.6389], ["O", 0.892, 0.0455, 0.7175], ["O", 0.4095, 0.5057, 0.7556], ["In", 0.9335, 0.3127, 0.7992], ["In", 0.2448, 0.048, 0.4924], ["In", 0.219, 0.167, 0.5931], ["O", 0.1553, 0.1158, 0.9675], ["In", 0.9193, 0.8578, 0.9199], ["O", 0.4689, 0.9012, 0.5696], ["In", 0.3053, 0.9593, 0.8317], ["O", 0.5253, 0.2907, 0.6716], ["O", 0.764, 0.617, 0.6355], ["In", 0.1198, 0.9189, 0.6446], ["O", 0.6461, 0.349, 0.5136], ["In", 0.5367, 0.1121, 0.6611], ["In", 0.6934, 0.3431, 0.6608], ["O", 0.0944, 0.8778, 0.9351], ["In", 0.5755, 0.8408, 0.6143], ["In", 0.1553, 0.4433, 0.6517], ["O", 0.5072, 0.6891, 0.6349], ["In", 0.9568, 0.1581, 0.5275], ["In", 0.4786, 0.0649, 0.5436], ["O", 0.6144, 0.3978, 0.6062], ["O", 0.5087, 0.3576, 0.9444], ["In", 0.759, 0.481, 0.4999], ["O", 0.3387, 0.286, 0.7174], ["In", 0.7937, 0.0553, 0.5979], ["In", 0.4288, 0.1556, 0.7632], ["O", 0.4549, 0.792, 0.7273], ["In", 0.7205, 0.547, 0.8082], ["In", 0.6672, 0.2578, 0.5663], ["In", 0.0041, 0.5782, 0.5255], ["In", 0.4469, 0.5331, 0.9497], ["O", 0.9662, 0.7328, 0.5567], ["In", 0.8292, 0.7407, 0.5973], ["O", 0.3081, 0.5265, 0.8363], ["O", 0.5956, 0.7829, 0.8578], ["In", 0.4295, 0.4047, 0.8106], ["O", 0.7579, 0.9109, 0.9079], ["In", 0.4593, 0.6681, 0.8612], ["In", 0.8679, 0.9064, 0.6749], ["O", 0.2928, 0.0562, 0.5537], ["O", 0.7255, 0.0749, 0.8441], ["In", 0.0538, 0.0258, 0.75], ["O", 0.9844, 0.9551, 0.8682], ["O", 0.5549, 0.8224, 0.9465], ["O", 0.5397, 0.0422, 0.8836], ["O", 0.5065, 0.3224, 0.8624], ["O", 0.479, 0.2446, 0.5621], ["O", 0.7769, 0.4625, 0.942], ["O", 0.3026, 0.2606, 0.7962], ["O", 0.5433, 0.5558, 0.8178], ["In", 0.0228, 0.8871, 0.5274], ["O", 0.1031, 0.9148, 0.7067], ["In", 0.6071, 0.5735, 0.6038], ["In", 0.3958, 0.2554, 0.9055], ["In", 0.9745, 0.1878, 0.6728], ["O", 0.7305, 0.4076, 0.8469], ["In", 0.0541, 0.8404, 0.8228], ["In", 0.7492, 0.6291, 0.6979], ["O", 0.8473, 0.2343, 0.5716], ["O", 0.9928, 0.3683, 0.9496], ["O", 0.0349, 0.4236, 0.4946], ["In", 0.0783, 0.6336, 0.7221], ["O", 0.0717, 0.6254, 0.9703], ["O", 0.3423, 0.0395, 0.7234], ["In", 0.2665, 0.1517, 0.6839], ["O", 0.1854, 0.9226, 0.7873], ["O", 0.9242, 0.0459, 0.6393], ["In", 0.8899, 0.2833, 0.9101], ["In", 0.3174, 0.5925, 0.5397], ["O", 0.672, 0.9024, 0.7785], ["O", 0.8822, 0.8744, 0.9813], ["O", 0.8809, 0.6089, 0.4818], ["In", 0.3363, 0.6714, 0.6503], ["O", 0.4179, 0.0133, 0.487], ["O", 0.6373, 0.4869, 0.692], ["O", 0.3371, 0.6434, 0.9091], ["O", 0.7202, 0.2463, 0.9005], ["O", 0.8513, 0.6911, 0.9192], ["O", 0.2376, 0.6968, 0.7385], ["O", 0.2764, 0.6932, 0.5881], ["O", 0.5451, 0.28, 0.7826], ["In", 0.283, 0.8654, 0.7239], ["In", 0.2417, 0.6635, 0.8021], ["O", 0.3726, 0.4897, 0.6542], ["In", 0.0921, 0.0514, 0.9131], ["In", 0.8963, 0.0661, 0.8288], ["O", 0.8555, 0.1316, 0.4803], ["O", 0.005, 0.3419, 0.6421], ["In", 0.1908, 0.3341, 0.75], ["O", 0.1526, 0.6217, 0.6575], ["In", 0.6574, 0.2454, 0.8313], ["In", 0.8088, 0.7849, 0.7699], ["O", 0.4997, 0.5527, 0.5482], ["O", 0.6767, 0.1721, 0.6258], ["O", 0.2468, 0.3208, 0.883], ["In", 0.5646, 0.7123, 0.5165], ["In", 0.587, 0.9052, 0.723], ["O", 0.032, 0.1421, 0.7948], ["In", 0.6784, 0.7452, 0.911], ["O", 0.9077, 0.6772, 0.7234], ["O", 0.7963, 0.2089, 0.7884], ["In", 0.7539, 0.1453, 0.7344], ["O", 0.2059, 0.0822, 0.8658], ["O", 0.0679, 0.0501, 0.4934], ["O", 0.5687, 0.5804, 0.9038], ["O", 0.9001, 0.8801, 0.4746], ["O", 0.388, 0.7349, 0.5081], ["In", 0.9433, 0.542, 0.9353], ["O", 0.2774, 0.8367, 0.6601], ["O", 0.7514, 0.8901, 0.6193], ["O", 0.3113, 0.4176, 0.5446], ["O", 0.1732, 0.6257, 0.5024], ["O", 0.9302, 0.9159, 0.7877], ["In", 0.9762, 0.5683, 0.8266], ["O", 0.3814, 0.1474, 0.6332], ["O", 0.891, 0.9963, 0.5487], ["O", 0.1341, 0.8768, 0.5832], ["O", 0.0984, 0.3767, 0.8019], ["O", 0.9411, 0.1292, 0.9362], ["O", 0.1448, 0.0949, 0.6422], ["O", 0.4489, 0.0203, 0.8038], ["In", 0.6967, 0.0734, 0.9104], ["In", 0.7497, 0.994, 0.5], ["In", 0.4609, 0.4267, 0.7054], ["O", 0.8163, 0.2634, 0.6936], ["O", 0.662, 0.7191, 0.5704], ["O", 0.7427, 0.8204, 0.7056], ["O", 0.0846, 0.249, 0.5578], ["In", 0.1752, 0.3511, 0.516], ["In", 0.4954, 0.6625, 0.7669], ["O", 0.5691, 0.6026, 0.9869], ["In", 0.2199, 0.4957, 0.891], ["O", 0.1663, 0.7488, 0.8564], ["O", 0.2491, 0.2233, 0.4838], ["In", 0.16, 0.234, 0.8372], ["O", 0.3362, 0.8756, 0.9684], ["O", 0.4123, 0.1307, 0.9473], ["O", 0.2467, 0.3198, 0.6221], ["O", 0.852, 0.4907, 0.5539], ["O", 0.8773, 0.473, 0.7877], ["O", 0.9623, 0.2368, 0.8566], ["In", 0.4525, 0.9599, 0.9282], ["O", 0.6764, 0.649, 0.7567], ["O", 0.6418, 0.0999, 0.4629], ["In", 0.2347, 0.7892, 0.9151], ["O", 0.5484, 0.9417, 0.6627], ["O", 0.2834, 0.4617, 0.9502], ["In", 0.3004, 0.8569, 0.5581], ["O", 0.8356, 0.6829, 0.8226], ["O", 0.0674, 0.6706, 0.7892], ["O", 0.0425, 0.524, 0.8817], ["O", 0.6754, 0.8326, 0.4922], ["In", 0.4743, 0.3852, 0.5199], ["In", 0.4241, 0.3315, 0.619], ["In", 0.0952, 0.6938, 0.6035], ["O", 0.0774, 0.5201, 0.5827], ["O", 0.3926, 0.7505, 0.81], ["In", 0.6408, 0.4138, 0.9015], ["O", 0.1984, 0.87, 0.5043], ["O", 0.6506, 0.0901, 0.9709], ["O", 0.6589, 0.0729, 0.5502], ["In", 0.955, 0.379, 0.5853], ["O", 0.8295, 0.3814, 0.4553], ["O", 0.3528, 0.8842, 0.8837], ["O", 0.4111, 0.4027, 0.4623]]}, "definitions": "The barrier for holes is the channel's valence edge less the insulator's, and that for electrons is the insulator's conduction edge less the channel's. By our own rule, the glass's valence edge passes over one filled level for every 20 anions, which in oxides usually puts it 0.2 to 0.7 eV under the highest, and with nitrogen can put it further. Its conduction edge passes over up to as many empty levels that are spread over fewer than ten atoms.", "notes_on_the_results": {"why_null": "Most of this design's stacks have no gap, so charge can cross their interfaces and pin the line-up. The mean barriers are left null, as are those of each stack with no gap."}, "run_times": ["r²SCAN and HSE06 on the channel's crystal in our DFT code (8 atoms): 28 s on 16 vCPUs (AMD EPYC).", "melt, quench and vibrations of the glass with PET-MAD, 6 runs (115 atoms): 1,498 to 3,510 s each on 4 vCPUs (AMD EPYC, Intel Xeon).", "r²SCAN relaxation of the glass in our DFT code, 6 runs (115 atoms): 99 to 531 s each on 16 vCPUs (AMD EPYC, Intel Xeon).", "levels of the glass in our DFT code, once with HSE06 and twice with dielectric-dependent PBE0, 6 runs (115 atoms): 359 to 813 s each on 16 vCPUs (AMD EPYC, Intel Xeon).", "melt and quench of the insulator on the channel with PET-MAD, 10 runs (260 atoms): 1,040 to 4,468 s each on 16 vCPUs (AMD EPYC, Intel Xeon).", "r²SCAN relaxation of the stack in our DFT code, 10 runs (260 atoms): 276 to 1,397 s each on 16 vCPUs (AMD EPYC, Intel Xeon)."]}